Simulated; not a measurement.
{"formula": "Li4CuCo5O12", "space_group": "C2/m", "property": "band gap", "method": {"name": "HSE06, without phonons or spin–orbit coupling", "program": "dft", "known_error": "In our tests on 44 magnetic insulators of 3d metals, HSE06 missed the measured gap, mostly an edge of absorption, by 0.7 eV on average, and was usually too wide."}, "notes": ["Whether the gap is direct is judged in the zone of the magnetic cell, which is twice as large as the crystal's primitive cell and folds its bands.", "HSE06 can hold up moments and open a false gap in a compound that is really a metal, as many with one d electron or a mixed valence are.", "The remaining notes are on the crystal's structure and ground state.", "r²SCAN binds monovalent Cu in oxides too weakly against divalent Cu and the metal, by about 0.1 eV for each Cu atom in our test against measurement. So it makes Cu₂O unstable against CuO and Cu, though the real one is stable.", "r²SCAN+U can choose the wrong magnetic order, or give one to a crystal that really has none."], "caution": "The crystal's structure or ground state is in some doubt; see the notes after the results.", "values": {"band_gap_eV": 1.05, "gap_type": "direct", "least_direct_gap_eV": 1.05, "sizes_of_the_largest_moments_within_atomic_spheres_μB": {"Co": 1.03, "Cu": 0.57, "O": 0.14}}, "structure": {"cell": {"a": 4.826, "b": 8.425, "c": 9.783, "beta": 99.25}, "sites": [["Li", "8j", 0.0884, 0.3291, 0.2552], ["Cu", "2a", 0, 0, 0], ["Co", "2d", 0, 0.5, 0.5], ["Co", "4g", 0, 0.3323, 0], ["Co", "4h", 0, 0.1655, 0.5], ["O", "4i", 0.2106, 0, 0.6039], ["O", "4i", 0.3656, 0, 0.1013], ["O", "8j", 0.1347, 0.1739, 0.8929], ["O", "8j", 0.1945, 0.3321, 0.6026]], "relaxed_in": "r²SCAN+U (U = 2.3 eV on Co)", "starting_structure": "a calculated one from the Alexandria database"}, "ground_state": {"method": "r²SCAN+U", "program": "dft", "energy_above_hull_meV_per_atom": 67, "band_gap_eV": 0.35, "magnetic_order": "antiferromagnetic"}, "notes_on_the_results": {"notes": ["The remaining notes are on the crystal's structure and ground state.", "One compound that might be among its lowest competing phases, Cu₅Co₁₉O₃₂ (structure by analogy, space group R3m, with 56 atoms in its primitive cell), went uncalculated, so the energy above the hull may be too low."]}, "run_times": {"this_property": ["HSE06 single point with band energies (44 atoms, 20 k-points, bands at 9 k-points, spin-polarised): 2.3 min on 32 vCPUs (Intel Xeon)."]}}